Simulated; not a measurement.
{"material": "amorphous GaNdO₃ on 4H-SiC", "family": "amorphous insulators on GaN and silicon carbide", "design": {"channel": "4H-SiC", "host": "Nd", "guest": "Ga", "share": 0.5, "nitrogen": 0}, "what": "one periodic stack of amorphous GaNdO₃ and 4H-SiC(0001), with two interfaces", "formula": "Ga20Nd20C120H24O72Si120", "method": "Quenched from the melt with the learned potential PET-MAD, and partly relaxed in r²SCAN (our DFT code) with the channel's inner planes held. The barriers use this stack's line-up, HSE06 edges for the channel, and dielectric-dependent PBE0 edges for the vibrating glass. The channel is two mirrored halves, whose backs are capped with hydrogen and face each other across a gap.", "check_against_measurements": {"summary": "Barriers for holes were compared with 18 photoemission values from three groups, mostly of simple oxides on GaN. A change of insulator within one group's values was 0.63 eV off, against 1.03 eV for predicting no change, but among the metal oxides alone it was hardly better than predicting no change. Barriers for electrons failed the same check (1.6 eV off, no better than no change), and oxynitrides, the interface's own dipole and the other properties are unchecked.", "properties": {"barrier for holes": {"bar": "missed, with an error in a change of 0.63 eV, where 0.5 was allowed and predicting no change gives 1.03", "least_change_taken_as_resolved": "0.65 eV"}}, "failed": {"barrier for electrons": "an error in a change of 1.63 eV, against a bar of 0.50 and 1.60 for predicting no change"}}, "known_limit": "Against 12 measured cases on GaN and SiC, ten of this method's conduction edges were within about 0.8 eV, as often high as low. MgO's was about 3 eV too low, and that of an oxide of Al and Ti 1.5 eV too high. So a change in the barrier for electrons between insulators was no better than predicting none. Where our DFT code holds a lanthanide's 4f shell in the core, it uses pslibrary's PAW files with an added f projector. That projector was set by agreement with VASP, so a repeat in VASP isn't wholly independent.", "caveats": ["The learned potential treated Nd as La. DFT has Nd with its 4f shell in the core, so the edges leave out any 4f levels.", "By our own rule, a cell is partly crystallised if its cations' strongest Bragg peak is over half a perfect crystal's. Glassy ones have 0.15 to 0.4 of it, and some lie between.", "The hybrid's gaps of these glasses can miss those of real films by about 2 eV either way. Silica's is 9.9 eV against a measured 8.9 (Afanas'ev and Stesmans, 2000), and MgO's barriers on GaN are 2.3 eV for holes and 0.1 for electrons, against a measured 1.2 and 2.8 (Supardan and colleagues, 2019)."], "quench_ps": 13.8, "partly_crystallised": false, "strongest_bragg_peak_of_the_cations": 0.232, "barriers_ev": {"electrons": -0.284, "holes": 2.309}, "r2scan_gap_at_one_k_point_ev": 2.154, "largest_force_left_ev_angstrom": 0.137, "structure_from_learned_potential": {"lattice_angstrom": [[9.228, 5.328, 0.0], [-9.228, 5.328, 0.0], [0.0, 0.0, 45.967]], "sites_fractional": [["Si", 0.9993, 0.5018, 0.597], ["Si", 0.1678, 0.8377, 0.5962], ["Si", 0.9996, 0.0019, 0.5955], ["Si", 0.1628, 0.332, 0.5965], ["Si", 0.3376, 0.6678, 0.5972], ["Si", 0.3317, 0.174, 0.5977], ["Si", 0.505, 0.5036, 0.5939], ["Si", 0.6703, 0.8346, 0.5953], ["Si", 0.4956, 0.0044, 0.5968], ["Si", 0.6622, 0.333, 0.5964], ["Si", 0.8336, 0.6696, 0.5958], ["Si", 0.8303, 0.166, 0.5981], ["C", 0.1692, 0.6692, 0.5838], ["C", 0.3309, 0.0049, 0.583], ["C", 0.1648, 0.168, 0.5824], ["C", 0.3331, 0.4998, 0.583], ["C", 0.5016, 0.8367, 0.5836], ["C", 0.4985, 0.3343, 0.5819], ["C", 0.6699, 0.6699, 0.5812], ["C", 0.8338, 0.0029, 0.5826], ["C", 0.6657, 0.1675, 0.5832], ["C", 0.8323, 0.5017, 0.5833], ["C", 0.0001, 0.8344, 0.5826], ["C", 0.9969, 0.3337, 0.5835], ["Si", 0.1673, 0.6671, 0.5419], ["Si", 0.3329, 0.0012, 0.5417], ["Si", 0.1666, 0.1669, 0.5415], ["Si", 0.3328, 0.4997, 0.5416], ["Si", 0.5001, 0.8341, 0.5419], ["Si", 0.4994, 0.3328, 0.5412], ["Si", 0.6676, 0.6673, 0.5406], ["Si", 0.8334, 0.001, 0.5415], ["Si", 0.6667, 0.1667, 0.5419], ["Si", 0.833, 0.5002, 0.5417], ["Si", 0.0, 0.8334, 0.5413], ["Si", 0.999, 0.333, 0.5419], ["C", 0.1667, 0.5, 0.5278], ["C", 0.3333, 0.8333, 0.5278], ["C", 0.1667, 1.0, 0.5278], ["C", 0.3333, 0.3333, 0.5278], ["C", 0.5, 0.6667, 0.5278], ["C", 0.5, 0.1667, 0.5278], ["C", 0.6667, 0.5, 0.5278], ["C", 0.8333, 0.8333, 0.5278], ["C", 0.6667, 1.0, 0.5278], ["C", 0.8333, 0.3333, 0.5278], ["C", 0.0, 0.6667, 0.5278], ["C", 0.0, 0.1667, 0.5278], ["Si", 0.1667, 0.5, 0.4866], ["Si", 0.3333, 0.8333, 0.4866], ["Si", 0.1667, 1.0, 0.4866], ["Si", 0.3333, 0.3333, 0.4866], ["Si", 0.5, 0.6667, 0.4866], ["Si", 0.5, 0.1667, 0.4866], ["Si", 0.6667, 0.5, 0.4866], ["Si", 0.8333, 0.8333, 0.4866], ["Si", 0.6667, 1.0, 0.4866], ["Si", 0.8333, 0.3333, 0.4866], ["Si", 0.0, 0.6667, 0.4866], ["Si", 0.0, 0.1667, 0.4866], ["C", 0.1667, 0.6667, 0.4729], ["C", 0.3333, 0.0, 0.4729], ["C", 0.1667, 0.1667, 0.4729], ["C", 0.3333, 0.5, 0.4729], ["C", 0.5, 0.8333, 0.4729], ["C", 0.5, 0.3333, 0.4729], ["C", 0.6667, 0.6667, 0.4729], ["C", 0.8333, 0.0, 0.4729], ["C", 0.6667, 0.1667, 0.4729], ["C", 0.8333, 0.5, 0.4729], ["C", 0.0, 0.8333, 0.4729], ["C", 0.0, 0.3333, 0.4729], ["Si", 0.1667, 0.6667, 0.4318], ["Si", 0.3333, 0.0, 0.4318], ["Si", 0.1667, 0.1667, 0.4318], ["Si", 0.3333, 0.5, 0.4318], ["Si", 0.5, 0.8333, 0.4318], ["Si", 0.5, 0.3333, 0.4318], ["Si", 0.6667, 0.6667, 0.4318], ["Si", 0.8333, 0.0, 0.4318], ["Si", 0.6667, 0.1667, 0.4318], ["Si", 0.8333, 0.5, 0.4318], ["Si", 0.0, 0.8333, 0.4318], ["Si", 0.0, 0.3333, 0.4318], ["C", 1.0, 0.5, 0.4183], ["C", 0.1667, 0.8333, 0.4183], ["C", 0.0, 0.0, 0.4183], ["C", 0.1667, 0.3333, 0.4183], ["C", 0.3333, 0.6667, 0.4183], ["C", 0.3333, 0.1667, 0.4183], ["C", 0.5, 0.5, 0.4183], ["C", 0.6667, 0.8333, 0.4183], ["C", 0.5, 1.0, 0.4183], ["C", 0.6667, 0.3333, 0.4183], ["C", 0.8333, 0.6667, 0.4183], ["C", 0.8333, 0.1667, 0.4183], ["Si", 1.0, 0.5, 0.3771], ["Si", 0.1667, 0.8333, 0.3771], ["Si", 0.0, 0.0, 0.3771], ["Si", 0.1667, 0.3333, 0.3771], ["Si", 0.3333, 0.6667, 0.3771], ["Si", 0.3333, 0.1667, 0.3771], ["Si", 0.5, 0.5, 0.3771], ["Si", 0.6667, 0.8333, 0.3771], ["Si", 0.5, 1.0, 0.3771], ["Si", 0.6667, 0.3333, 0.3771], ["Si", 0.8333, 0.6667, 0.3771], ["Si", 0.8333, 0.1667, 0.3771], ["C", 0.1667, 0.6667, 0.3634], ["C", 0.3333, 0.0, 0.3634], ["C", 0.1667, 0.1667, 0.3634], ["C", 0.3333, 0.5, 0.3634], ["C", 0.5, 0.8333, 0.3634], ["C", 0.5, 0.3333, 0.3634], ["C", 0.6667, 0.6667, 0.3634], ["C", 0.8333, 0.0, 0.3634], ["C", 0.6667, 0.1667, 0.3634], ["C", 0.8333, 0.5, 0.3634], ["C", 0.0, 0.8333, 0.3634], ["C", 0.0, 0.3333, 0.3634], ["H", 0.1667, 0.6667, 0.3401], ["H", 0.3333, 0.0, 0.3401], ["H", 0.1667, 0.1667, 0.3401], ["H", 0.3333, 0.5, 0.3401], ["H", 0.5, 0.8333, 0.3401], ["H", 0.5, 0.3333, 0.3401], ["H", 0.6667, 0.6667, 0.3401], ["H", 0.8333, 0.0, 0.3401], ["H", 0.6667, 0.1667, 0.3401], ["H", 0.8333, 0.5, 0.3401], ["H", 0.0, 0.8333, 0.3401], ["H", 0.0, 0.3333, 0.3401], ["Si", 0.9979, 0.4997, 0.0002], ["Si", 0.1676, 0.8312, 0.0006], ["Si", 0.9996, 0.9997, 0.0013], ["Si", 0.1685, 0.3321, 0.9982], ["Si", 0.3324, 0.669, 0.0012], ["Si", 0.3337, 0.1641, 0.0002], ["Si", 0.5016, 0.4998, 0.0006], ["Si", 0.6661, 0.8331, 0.0002], ["Si", 0.5008, 0.0012, 0.0003], ["Si", 0.6641, 0.3312, 0.9995], ["Si", 0.8311, 0.6629, 0.9997], ["Si", 0.8349, 0.1685, 0.0005], ["C", 0.1647, 0.665, 0.0144], ["C", 0.3333, 0.9977, 0.0141], ["C", 0.1674, 0.1663, 0.0135], ["C", 0.3338, 0.5005, 0.0129], ["C", 0.5006, 0.8347, 0.0138], ["C", 0.4996, 0.3322, 0.0138], ["C", 0.6676, 0.6672, 0.0136], ["C", 0.8326, 0.0003, 0.0142], ["C", 0.6669, 0.1673, 0.0132], ["C", 0.8303, 0.4973, 0.0138], ["C", 0.9993, 0.8308, 0.013], ["C", 0.0022, 0.3344, 0.0129], ["Si", 0.1662, 0.6663, 0.0551], ["Si", 0.3332, 0.9994, 0.055], ["Si", 0.1669, 0.1671, 0.0547], ["Si", 0.3331, 0.4997, 0.0545], ["Si", 0.5002, 0.8338, 0.0549], ["Si", 0.5001, 0.3332, 0.0548], ["Si", 0.667, 0.6668, 0.0548], ["Si", 0.8331, 0.0002, 0.055], ["Si", 0.6666, 0.167, 0.0547], ["Si", 0.8324, 0.4993, 0.0548], ["Si", 0.9998, 0.8326, 0.0547], ["Si", 0.0007, 0.3336, 0.0544], ["C", 0.1667, 0.5, 0.0684], ["C", 0.3333, 0.8333, 0.0684], ["C", 0.1667, 1.0, 0.0684], ["C", 0.3333, 0.3333, 0.0684], ["C", 0.5, 0.6667, 0.0684], ["C", 0.5, 0.1667, 0.0684], ["C", 0.6667, 0.5, 0.0684], ["C", 0.8333, 0.8333, 0.0684], ["C", 0.6667, 1.0, 0.0684], ["C", 0.8333, 0.3333, 0.0684], ["C", 0.0, 0.6667, 0.0684], ["C", 0.0, 0.1667, 0.0684], ["Si", 0.1667, 0.5, 0.1096], ["Si", 0.3333, 0.8333, 0.1096], ["Si", 0.1667, 1.0, 0.1096], ["Si", 0.3333, 0.3333, 0.1096], ["Si", 0.5, 0.6667, 0.1096], ["Si", 0.5, 0.1667, 0.1096], ["Si", 0.6667, 0.5, 0.1096], ["Si", 0.8333, 0.8333, 0.1096], ["Si", 0.6667, 1.0, 0.1096], ["Si", 0.8333, 0.3333, 0.1096], ["Si", 0.0, 0.6667, 0.1096], ["Si", 0.0, 0.1667, 0.1096], ["C", 0.1667, 0.6667, 0.1233], ["C", 0.3333, 0.0, 0.1233], ["C", 0.1667, 0.1667, 0.1233], ["C", 0.3333, 0.5, 0.1233], ["C", 0.5, 0.8333, 0.1233], ["C", 0.5, 0.3333, 0.1233], ["C", 0.6667, 0.6667, 0.1233], ["C", 0.8333, 0.0, 0.1233], ["C", 0.6667, 0.1667, 0.1233], ["C", 0.8333, 0.5, 0.1233], ["C", 0.0, 0.8333, 0.1233], ["C", 0.0, 0.3333, 0.1233], ["Si", 0.1667, 0.6667, 0.1643], ["Si", 0.3333, 0.0, 0.1643], ["Si", 0.1667, 0.1667, 0.1643], ["Si", 0.3333, 0.5, 0.1643], ["Si", 0.5, 0.8333, 0.1643], ["Si", 0.5, 0.3333, 0.1643], ["Si", 0.6667, 0.6667, 0.1643], ["Si", 0.8333, 0.0, 0.1643], ["Si", 0.6667, 0.1667, 0.1643], ["Si", 0.8333, 0.5, 0.1643], ["Si", 0.0, 0.8333, 0.1643], ["Si", 0.0, 0.3333, 0.1643], ["C", 1.0, 0.5, 0.1779], ["C", 0.1667, 0.8333, 0.1779], ["C", 0.0, 0.0, 0.1779], ["C", 0.1667, 0.3333, 0.1779], ["C", 0.3333, 0.6667, 0.1779], ["C", 0.3333, 0.1667, 0.1779], ["C", 0.5, 0.5, 0.1779], ["C", 0.6667, 0.8333, 0.1779], ["C", 0.5, 1.0, 0.1779], ["C", 0.6667, 0.3333, 0.1779], ["C", 0.8333, 0.6667, 0.1779], ["C", 0.8333, 0.1667, 0.1779], ["Si", 1.0, 0.5, 0.2191], ["Si", 0.1667, 0.8333, 0.2191], ["Si", 0.0, 0.0, 0.2191], ["Si", 0.1667, 0.3333, 0.2191], ["Si", 0.3333, 0.6667, 0.2191], ["Si", 0.3333, 0.1667, 0.2191], ["Si", 0.5, 0.5, 0.2191], ["Si", 0.6667, 0.8333, 0.2191], ["Si", 0.5, 1.0, 0.2191], ["Si", 0.6667, 0.3333, 0.2191], ["Si", 0.8333, 0.6667, 0.2191], ["Si", 0.8333, 0.1667, 0.2191], ["C", 0.1667, 0.6667, 0.2328], ["C", 0.3333, 0.0, 0.2328], ["C", 0.1667, 0.1667, 0.2328], ["C", 0.3333, 0.5, 0.2328], ["C", 0.5, 0.8333, 0.2328], ["C", 0.5, 0.3333, 0.2328], ["C", 0.6667, 0.6667, 0.2328], ["C", 0.8333, 0.0, 0.2328], ["C", 0.6667, 0.1667, 0.2328], ["C", 0.8333, 0.5, 0.2328], ["C", 0.0, 0.8333, 0.2328], ["C", 0.0, 0.3333, 0.2328], ["H", 0.1667, 0.6667, 0.2561], ["H", 0.3333, 0.0, 0.2561], ["H", 0.1667, 0.1667, 0.2561], ["H", 0.3333, 0.5, 0.2561], ["H", 0.5, 0.8333, 0.2561], ["H", 0.5, 0.3333, 0.2561], ["H", 0.6667, 0.6667, 0.2561], ["H", 0.8333, 0.0, 0.2561], ["H", 0.6667, 0.1667, 0.2561], ["H", 0.8333, 0.5, 0.2561], ["H", 0.0, 0.8333, 0.2561], ["H", 0.0, 0.3333, 0.2561], ["O", 0.3184, 0.7154, 0.8505], ["Ga", 0.3515, 0.8459, 0.9427], ["O", 0.3337, 0.9931, 0.9188], ["O", 0.8973, 0.6923, 0.7979], ["O", 0.084, 0.6147, 0.9137], ["Nd", 0.2089, 0.8101, 0.8824], ["O", 0.2836, 0.2213, 0.7667], ["O", 0.1696, 0.8208, 0.9643], ["O", 0.6475, 0.1839, 0.6848], ["Nd", 0.4105, 0.8381, 0.803], ["O", 0.4688, 0.3096, 0.9198], ["O", 0.4634, 0.8595, 0.7494], ["Nd", 0.1531, 0.462, 0.8553], ["O", 0.047, 0.9703, 0.6858], ["Ga", 0.3279, 0.0822, 0.7569], ["O", 0.6527, 0.1781, 0.9083], ["O", 0.1783, 0.8979, 0.7399], ["Ga", 0.0166, 0.8328, 0.7133], ["Ga", 0.9063, 1.0, 0.8766], ["O", 0.5683, 0.7102, 0.6838], ["O", 0.2423, 0.4314, 0.7491], ["O", 0.1209, 0.4161, 0.6845], ["Nd", 0.6005, 0.9422, 0.6636], ["O", 0.763, 0.4255, 0.7282], ["Ga", 0.0072, 0.845, 0.6519], ["O", 0.173, 0.7033, 0.7911], ["O", 0.5361, 0.513, 0.7443], ["Nd", 0.3453, 0.527, 0.9312], ["O", 0.6518, 0.5159, 0.6806], ["Nd", 0.0227, 0.2317, 0.7803], ["O", 0.7476, 0.0015, 0.8604], ["O", 0.948, 0.3297, 0.7404], ["Ga", 0.1237, 0.4489, 0.7232], ["O", 0.3637, 0.881, 0.6898], ["Ga", 0.0623, 0.7338, 0.818], ["O", 0.7698, 0.0206, 0.704], ["O", 0.177, 0.3317, 0.9628], ["Nd", 0.6839, 0.1709, 0.7331], ["O", 0.8189, 0.7997, 0.866], ["O", 0.6532, 0.3679, 0.8291], ["O", 0.1597, 0.8405, 0.6326], ["Ga", 0.3056, 0.8254, 0.7278], ["O", 0.1555, 0.3229, 0.6321], ["Ga", 0.8136, 0.703, 0.9004], ["O", 0.9983, 0.5925, 0.847], ["Nd", 0.8096, 0.8483, 0.8086], ["O", 0.1062, 0.086, 0.8748], ["Nd", 0.9541, 0.5573, 0.7622], ["Nd", 0.9221, 0.3518, 0.922], ["Ga", 0.6432, 0.4793, 0.9418], ["O", 0.9944, 0.8174, 0.9162], ["O", 0.5123, 0.5042, 0.965], ["O", 0.8263, 0.1527, 0.6342], ["Nd", 0.5491, 0.401, 0.8753], ["O", 0.9894, 0.5065, 0.9648], ["O", 0.3645, 0.227, 0.835], ["Ga", 0.6653, 0.6648, 0.6539], ["O", 0.8269, 0.6458, 0.9635], ["O", 0.4975, 0.0052, 0.9639], ["Nd", 0.4069, 0.1245, 0.6739], ["O", 0.3333, 0.6842, 0.9657], ["O", 0.8364, 0.1657, 0.9646], ["O", 0.3368, 0.1537, 0.9652], ["O", 0.8596, 0.3097, 0.8642], ["O", 0.6538, 0.3253, 0.9629], ["Ga", 0.8471, 0.4148, 0.8326], ["Ga", 0.3525, 0.3532, 0.7353], ["O", 0.7739, 0.5127, 0.9103], ["Nd", 0.3515, 0.4474, 0.6633], ["O", 0.2006, 0.3864, 0.8132], ["O", 0.3312, 0.1938, 0.633], ["O", 0.8361, 0.6839, 0.6332], ["O", 0.9069, 0.3744, 0.7985], ["O", 0.7939, 0.9877, 0.7714], ["Ga", 0.499, 0.1771, 0.8218], ["O", 0.1515, 0.6355, 0.7243], ["Ga", 0.8247, 0.9978, 0.9493], ["O", 0.9024, 0.0622, 0.914], ["Ga", 0.6885, 0.1337, 0.871], ["O", 0.9899, 0.9999, 0.9657], ["O", 0.4803, 0.0088, 0.632], ["Ga", 0.172, 0.0796, 0.8376], ["O", 0.3472, 0.6644, 0.633], ["Nd", 0.6604, 0.8205, 0.7334], ["O", 0.6706, 0.8405, 0.9645], ["O", 0.4415, 0.0748, 0.7877], ["Ga", 0.6864, 0.5399, 0.72], ["Ga", 0.5033, 0.158, 0.9356], ["O", 0.4245, 0.5068, 0.8575], ["O", 0.6105, 0.6263, 0.9075], ["Nd", 0.4243, 0.4606, 0.8037], ["Nd", 0.5397, 0.7543, 0.8705], ["O", 0.5497, 0.7183, 0.8107], ["O", 0.1471, 0.3835, 0.902], ["O", 0.9974, 0.5061, 0.6326], ["O", 0.0235, 0.0628, 0.8155], ["Nd", 0.9913, 0.1537, 0.6688], ["O", 0.3999, 0.771, 0.9102], ["O", 0.8385, 0.7307, 0.7322], ["O", 0.5277, 0.5198, 0.6293], ["O", 0.4542, 0.1424, 0.7271], ["Nd", 0.8048, 0.418, 0.6674], ["Nd", 0.1825, 0.6672, 0.6654], ["O", 0.529, 0.0578, 0.8462], ["O", 0.997, 0.9941, 0.6314], ["O", 0.9933, 0.7073, 0.6824], ["O", 0.3109, 0.281, 0.6987], ["Nd", 0.1679, 0.1053, 0.9281], ["Ga", 0.0032, 0.6771, 0.9425], ["O", 0.181, 0.9094, 0.8358], ["O", 0.6512, 0.3303, 0.6315], ["O", 0.6822, 0.8258, 0.631]]}, "structure_after_r2scan": {"lattice_angstrom": [[9.228, 5.328, 0.0], [-9.228, 5.328, 0.0], [0.0, 0.0, 45.967]], "sites_fractional": [["Si", 0.9994, 0.501, 0.5976], ["Si", 0.1686, 0.836, 0.5966], ["Si", 0.0, 0.0007, 0.5955], ["Si", 0.1626, 0.3304, 0.5965], ["Si", 0.3368, 0.666, 0.5977], ["Si", 0.333, 0.1741, 0.5981], ["Si", 0.5053, 0.5042, 0.5939], ["Si", 0.67, 0.8346, 0.595], ["Si", 0.4966, 0.0039, 0.5969], ["Si", 0.6627, 0.3329, 0.5964], ["Si", 0.8341, 0.6697, 0.5959], ["Si", 0.8303, 0.164, 0.5979], ["C", 0.1688, 0.6678, 0.584], ["C", 0.3316, 0.0044, 0.5833], ["C", 0.1657, 0.1671, 0.5826], ["C", 0.3328, 0.4987, 0.5831], ["C", 0.5009, 0.8357, 0.5837], ["C", 0.499, 0.3346, 0.582], ["C", 0.6702, 0.6699, 0.5812], ["C", 0.8345, 0.0019, 0.5823], ["C", 0.6663, 0.1671, 0.5832], ["C", 0.8331, 0.5016, 0.5835], ["C", 0.0011, 0.8339, 0.5827], ["C", 0.9971, 0.3333, 0.5838], ["Si", 0.1672, 0.6668, 0.5421], ["Si", 0.3329, 0.0012, 0.5419], ["Si", 0.1668, 0.1667, 0.5416], ["Si", 0.3327, 0.4994, 0.5417], ["Si", 0.4999, 0.8338, 0.542], ["Si", 0.4993, 0.3327, 0.5414], ["Si", 0.6677, 0.6672, 0.5407], ["Si", 0.8336, 0.0008, 0.5414], ["Si", 0.6668, 0.1666, 0.542], ["Si", 0.8333, 0.5002, 0.5419], ["Si", 0.0002, 0.8332, 0.5414], ["Si", 0.9989, 0.333, 0.5421], ["C", 0.1667, 0.5, 0.5278], ["C", 0.3333, 0.8333, 0.5278], ["C", 0.1667, 1.0, 0.5278], ["C", 0.3333, 0.3333, 0.5278], ["C", 0.5, 0.6667, 0.5278], ["C", 0.5, 0.1667, 0.5278], ["C", 0.6667, 0.5, 0.5278], ["C", 0.8333, 0.8333, 0.5278], ["C", 0.6667, 1.0, 0.5278], ["C", 0.8333, 0.3333, 0.5278], ["C", 0.0, 0.6667, 0.5278], ["C", 0.0, 0.1667, 0.5278], ["Si", 0.1667, 0.5, 0.4866], ["Si", 0.3333, 0.8333, 0.4866], ["Si", 0.1667, 1.0, 0.4866], ["Si", 0.3333, 0.3333, 0.4866], ["Si", 0.5, 0.6667, 0.4866], ["Si", 0.5, 0.1667, 0.4866], ["Si", 0.6667, 0.5, 0.4866], ["Si", 0.8333, 0.8333, 0.4866], ["Si", 0.6667, 1.0, 0.4866], ["Si", 0.8333, 0.3333, 0.4866], ["Si", 0.0, 0.6667, 0.4866], ["Si", 0.0, 0.1667, 0.4866], ["C", 0.1667, 0.6667, 0.4729], ["C", 0.3333, 0.0, 0.4729], ["C", 0.1667, 0.1667, 0.4729], ["C", 0.3333, 0.5, 0.4729], ["C", 0.5, 0.8333, 0.4729], ["C", 0.5, 0.3333, 0.4729], ["C", 0.6667, 0.6667, 0.4729], ["C", 0.8333, 0.0, 0.4729], ["C", 0.6667, 0.1667, 0.4729], ["C", 0.8333, 0.5, 0.4729], ["C", 0.0, 0.8333, 0.4729], ["C", 0.0, 0.3333, 0.4729], ["Si", 0.1667, 0.6667, 0.4318], ["Si", 0.3333, 0.0, 0.4318], ["Si", 0.1667, 0.1667, 0.4318], ["Si", 0.3333, 0.5, 0.4318], ["Si", 0.5, 0.8333, 0.4318], ["Si", 0.5, 0.3333, 0.4318], ["Si", 0.6667, 0.6667, 0.4318], ["Si", 0.8333, 0.0, 0.4318], ["Si", 0.6667, 0.1667, 0.4318], ["Si", 0.8333, 0.5, 0.4318], ["Si", 0.0, 0.8333, 0.4318], ["Si", 0.0, 0.3333, 0.4318], ["C", 1.0, 0.5, 0.4183], ["C", 0.1667, 0.8333, 0.4183], ["C", 0.0, 0.0, 0.4183], ["C", 0.1667, 0.3333, 0.4183], ["C", 0.3333, 0.6667, 0.4183], ["C", 0.3333, 0.1667, 0.4183], ["C", 0.5, 0.5, 0.4183], ["C", 0.6667, 0.8333, 0.4183], ["C", 0.5, 1.0, 0.4183], ["C", 0.6667, 0.3333, 0.4183], ["C", 0.8333, 0.6667, 0.4183], ["C", 0.8333, 0.1667, 0.4183], ["Si", 1.0, 0.5, 0.3771], ["Si", 0.1667, 0.8333, 0.3771], ["Si", 0.0, 0.0, 0.3771], ["Si", 0.1667, 0.3333, 0.3771], ["Si", 0.3333, 0.6667, 0.3771], ["Si", 0.3333, 0.1667, 0.3771], ["Si", 0.5, 0.5, 0.3771], ["Si", 0.6667, 0.8333, 0.3771], ["Si", 0.5, 1.0, 0.3771], ["Si", 0.6667, 0.3333, 0.3771], ["Si", 0.8333, 0.6667, 0.3771], ["Si", 0.8333, 0.1667, 0.3771], ["C", 0.1667, 0.6667, 0.3634], ["C", 0.3333, 0.0, 0.3634], ["C", 0.1667, 0.1667, 0.3634], ["C", 0.3333, 0.5, 0.3634], ["C", 0.5, 0.8333, 0.3634], ["C", 0.5, 0.3333, 0.3634], ["C", 0.6667, 0.6667, 0.3634], ["C", 0.8333, 0.0, 0.3634], ["C", 0.6667, 0.1667, 0.3634], ["C", 0.8333, 0.5, 0.3634], ["C", 0.0, 0.8333, 0.3634], ["C", 0.0, 0.3333, 0.3634], ["H", 0.1667, 0.6667, 0.3401], ["H", 0.3333, 0.0, 0.3401], ["H", 0.1667, 0.1667, 0.3401], ["H", 0.3333, 0.5, 0.3401], ["H", 0.5, 0.8333, 0.3401], ["H", 0.5, 0.3333, 0.3401], ["H", 0.6667, 0.6667, 0.3401], ["H", 0.8333, 0.0, 0.3401], ["H", 0.6667, 0.1667, 0.3401], ["H", 0.8333, 0.5, 0.3401], ["H", 0.0, 0.8333, 0.3401], ["H", 0.0, 0.3333, 0.3401], ["Si", 0.997, 0.4977, 0.9997], ["Si", 0.167, 0.8297, 0.9999], ["Si", 0.0003, 0.9991, 0.0009], ["Si", 0.1679, 0.3326, 0.9976], ["Si", 0.3322, 0.6673, 0.0007], ["Si", 0.3323, 0.1624, 0.9994], ["Si", 0.5014, 0.4985, 0.0], ["Si", 0.6662, 0.8323, 0.9997], ["Si", 0.4999, 0.9995, 0.9998], ["Si", 0.6635, 0.3293, 0.9995], ["Si", 0.8308, 0.6615, 0.9993], ["Si", 0.8351, 0.1679, 0.0001], ["C", 0.1644, 0.6637, 0.0139], ["C", 0.3327, 0.9966, 0.0136], ["C", 0.1673, 0.1663, 0.0131], ["C", 0.3342, 0.4998, 0.0126], ["C", 0.5003, 0.8335, 0.0134], ["C", 0.4987, 0.3308, 0.0134], ["C", 0.6673, 0.6661, 0.0131], ["C", 0.833, 0.9995, 0.0138], ["C", 0.6665, 0.1654, 0.0129], ["C", 0.8301, 0.4962, 0.0135], ["C", 0.9992, 0.83, 0.0126], ["C", 0.0015, 0.3335, 0.0129], ["Si", 0.166, 0.666, 0.0548], ["Si", 0.333, 0.9991, 0.0546], ["Si", 0.167, 0.1671, 0.0543], ["Si", 0.3332, 0.4996, 0.0543], ["Si", 0.5002, 0.8336, 0.0546], ["Si", 0.4997, 0.3329, 0.0545], ["Si", 0.667, 0.6666, 0.0545], ["Si", 0.8332, 0.0, 0.0548], ["Si", 0.6665, 0.1665, 0.0545], ["Si", 0.8323, 0.499, 0.0546], ["Si", 0.9998, 0.8323, 0.0544], ["Si", 0.0006, 0.3335, 0.0543], ["C", 0.1667, 0.5, 0.0684], ["C", 0.3333, 0.8333, 0.0684], ["C", 0.1667, 1.0, 0.0684], ["C", 0.3333, 0.3333, 0.0684], ["C", 0.5, 0.6667, 0.0684], ["C", 0.5, 0.1667, 0.0684], ["C", 0.6667, 0.5, 0.0684], ["C", 0.8333, 0.8333, 0.0684], ["C", 0.6667, 1.0, 0.0684], ["C", 0.8333, 0.3333, 0.0684], ["C", 0.0, 0.6667, 0.0684], ["C", 0.0, 0.1667, 0.0684], ["Si", 0.1667, 0.5, 0.1096], ["Si", 0.3333, 0.8333, 0.1096], ["Si", 0.1667, 1.0, 0.1096], ["Si", 0.3333, 0.3333, 0.1096], ["Si", 0.5, 0.6667, 0.1096], ["Si", 0.5, 0.1667, 0.1096], ["Si", 0.6667, 0.5, 0.1096], ["Si", 0.8333, 0.8333, 0.1096], ["Si", 0.6667, 1.0, 0.1096], ["Si", 0.8333, 0.3333, 0.1096], ["Si", 0.0, 0.6667, 0.1096], ["Si", 0.0, 0.1667, 0.1096], ["C", 0.1667, 0.6667, 0.1233], ["C", 0.3333, 0.0, 0.1233], ["C", 0.1667, 0.1667, 0.1233], ["C", 0.3333, 0.5, 0.1233], ["C", 0.5, 0.8333, 0.1233], ["C", 0.5, 0.3333, 0.1233], ["C", 0.6667, 0.6667, 0.1233], ["C", 0.8333, 0.0, 0.1233], ["C", 0.6667, 0.1667, 0.1233], ["C", 0.8333, 0.5, 0.1233], ["C", 0.0, 0.8333, 0.1233], ["C", 0.0, 0.3333, 0.1233], ["Si", 0.1667, 0.6667, 0.1643], ["Si", 0.3333, 0.0, 0.1643], ["Si", 0.1667, 0.1667, 0.1643], ["Si", 0.3333, 0.5, 0.1643], ["Si", 0.5, 0.8333, 0.1643], ["Si", 0.5, 0.3333, 0.1643], ["Si", 0.6667, 0.6667, 0.1643], ["Si", 0.8333, 0.0, 0.1643], ["Si", 0.6667, 0.1667, 0.1643], ["Si", 0.8333, 0.5, 0.1643], ["Si", 0.0, 0.8333, 0.1643], ["Si", 0.0, 0.3333, 0.1643], ["C", 1.0, 0.5, 0.1779], ["C", 0.1667, 0.8333, 0.1779], ["C", 0.0, 0.0, 0.1779], ["C", 0.1667, 0.3333, 0.1779], ["C", 0.3333, 0.6667, 0.1779], ["C", 0.3333, 0.1667, 0.1779], ["C", 0.5, 0.5, 0.1779], ["C", 0.6667, 0.8333, 0.1779], ["C", 0.5, 1.0, 0.1779], ["C", 0.6667, 0.3333, 0.1779], ["C", 0.8333, 0.6667, 0.1779], ["C", 0.8333, 0.1667, 0.1779], ["Si", 1.0, 0.5, 0.2191], ["Si", 0.1667, 0.8333, 0.2191], ["Si", 0.0, 0.0, 0.2191], ["Si", 0.1667, 0.3333, 0.2191], ["Si", 0.3333, 0.6667, 0.2191], ["Si", 0.3333, 0.1667, 0.2191], ["Si", 0.5, 0.5, 0.2191], ["Si", 0.6667, 0.8333, 0.2191], ["Si", 0.5, 1.0, 0.2191], ["Si", 0.6667, 0.3333, 0.2191], ["Si", 0.8333, 0.6667, 0.2191], ["Si", 0.8333, 0.1667, 0.2191], ["C", 0.1667, 0.6667, 0.2328], ["C", 0.3333, 0.0, 0.2328], ["C", 0.1667, 0.1667, 0.2328], ["C", 0.3333, 0.5, 0.2328], ["C", 0.5, 0.8333, 0.2328], ["C", 0.5, 0.3333, 0.2328], ["C", 0.6667, 0.6667, 0.2328], ["C", 0.8333, 0.0, 0.2328], ["C", 0.6667, 0.1667, 0.2328], ["C", 0.8333, 0.5, 0.2328], ["C", 0.0, 0.8333, 0.2328], ["C", 0.0, 0.3333, 0.2328], ["H", 0.1667, 0.6667, 0.2561], ["H", 0.3333, 0.0, 0.2561], ["H", 0.1667, 0.1667, 0.2561], ["H", 0.3333, 0.5, 0.2561], ["H", 0.5, 0.8333, 0.2561], ["H", 0.5, 0.3333, 0.2561], ["H", 0.6667, 0.6667, 0.2561], ["H", 0.8333, 0.0, 0.2561], ["H", 0.6667, 0.1667, 0.2561], ["H", 0.8333, 0.5, 0.2561], ["H", 0.0, 0.8333, 0.2561], ["H", 0.0, 0.3333, 0.2561], ["O", 0.3182, 0.71, 0.8491], ["Ga", 0.3522, 0.8402, 0.9421], ["O", 0.3325, 0.9843, 0.9174], ["O", 0.9037, 0.6889, 0.7965], ["O", 0.0742, 0.6064, 0.9123], ["Nd", 0.212, 0.798, 0.8818], ["O", 0.3547, 0.2459, 0.7678], ["O", 0.1675, 0.8176, 0.9634], ["O", 0.6581, 0.1942, 0.6829], ["Nd", 0.4125, 0.8245, 0.8018], ["O", 0.4684, 0.3003, 0.9189], ["O", 0.4648, 0.8332, 0.7498], ["Nd", 0.1562, 0.4604, 0.8559], ["O", 0.0497, 0.972, 0.6853], ["Ga", 0.3485, 0.0778, 0.7583], ["O", 0.6641, 0.1782, 0.9094], ["O", 0.1851, 0.8985, 0.7398], ["Ga", 0.0269, 0.8373, 0.7133], ["Ga", 0.9062, 0.9945, 0.8766], ["O", 0.5771, 0.7222, 0.6839], ["O", 0.2378, 0.3996, 0.7499], ["O", 0.142, 0.412, 0.6853], ["Nd", 0.6056, 0.9422, 0.6633], ["O", 0.7724, 0.4309, 0.7262], ["Ga", 0.0117, 0.8436, 0.6521], ["O", 0.176, 0.6982, 0.7901], ["O", 0.5507, 0.5369, 0.7422], ["Nd", 0.3501, 0.527, 0.9314], ["O", 0.6612, 0.5285, 0.6801], ["Nd", 0.0062, 0.2291, 0.7823], ["O", 0.7441, 0.9918, 0.8616], ["O", 0.9609, 0.3389, 0.7407], ["Ga", 0.1416, 0.4509, 0.7241], ["O", 0.3699, 0.8746, 0.6867], ["Ga", 0.0663, 0.7273, 0.8176], ["O", 0.7756, 0.0284, 0.7024], ["O", 0.1754, 0.3385, 0.9622], ["Nd", 0.7083, 0.1813, 0.7295], ["O", 0.8187, 0.7948, 0.8646], ["O", 0.6527, 0.3573, 0.8328], ["O", 0.1621, 0.8355, 0.633], ["Ga", 0.3282, 0.8417, 0.7265], ["O", 0.1539, 0.3178, 0.6321], ["Ga", 0.8074, 0.701, 0.8999], ["O", 0.0054, 0.5823, 0.8457], ["Nd", 0.8151, 0.8408, 0.8073], ["O", 0.1057, 0.0799, 0.875], ["Nd", 0.9666, 0.5589, 0.7611], ["Nd", 0.9375, 0.3452, 0.9232], ["Ga", 0.642, 0.4694, 0.9422], ["O", 0.991, 0.8141, 0.9155], ["O", 0.5124, 0.5016, 0.9641], ["O", 0.8246, 0.1453, 0.6339], ["Nd", 0.5451, 0.401, 0.8755], ["O", 0.9869, 0.5015, 0.9641], ["O", 0.3637, 0.2201, 0.8353], ["Ga", 0.6647, 0.6699, 0.6538], ["O", 0.8257, 0.6419, 0.963], ["O", 0.4963, 0.0012, 0.9632], ["Nd", 0.4183, 0.117, 0.6726], ["O", 0.3333, 0.6804, 0.965], ["O", 0.8393, 0.166, 0.9641], ["O", 0.3329, 0.1489, 0.9644], ["O", 0.8706, 0.3003, 0.8635], ["O", 0.6523, 0.3204, 0.9629], ["Ga", 0.848, 0.4057, 0.833], ["Ga", 0.3775, 0.3614, 0.7356], ["O", 0.7629, 0.5111, 0.9091], ["Nd", 0.3512, 0.4217, 0.6619], ["O", 0.1876, 0.3757, 0.8135], ["O", 0.3347, 0.1959, 0.6337], ["O", 0.8368, 0.6848, 0.6333], ["O", 0.895, 0.3674, 0.7967], ["O", 0.8028, 0.9859, 0.7705], ["Ga", 0.498, 0.1654, 0.8242], ["O", 0.1689, 0.6382, 0.7234], ["Ga", 0.8279, 0.9982, 0.9492], ["O", 0.9081, 0.0624, 0.9139], ["Ga", 0.6933, 0.13, 0.8722], ["O", 0.992, 0.9988, 0.9651], ["O", 0.4838, 0.0082, 0.6321], ["Ga", 0.1698, 0.0713, 0.838], ["O", 0.3436, 0.6585, 0.6334], ["Nd", 0.6662, 0.8209, 0.7327], ["O", 0.6724, 0.8408, 0.9639], ["O", 0.4445, 0.0574, 0.7905], ["Ga", 0.6999, 0.5509, 0.7194], ["Ga", 0.5056, 0.1527, 0.9348], ["O", 0.4176, 0.4987, 0.8559], ["O", 0.6006, 0.6268, 0.9045], ["Nd", 0.4128, 0.4459, 0.8056], ["Nd", 0.5386, 0.7487, 0.8685], ["O", 0.557, 0.7136, 0.8112], ["O", 0.155, 0.3868, 0.9022], ["O", 0.9969, 0.5053, 0.6334], ["O", 0.0256, 0.0566, 0.8145], ["Nd", 0.9887, 0.1498, 0.6671], ["O", 0.3941, 0.7602, 0.909], ["O", 0.8482, 0.7377, 0.7319], ["O", 0.5282, 0.5238, 0.6293], ["O", 0.4565, 0.0815, 0.7276], ["Nd", 0.8042, 0.4319, 0.6663], ["Nd", 0.1859, 0.6581, 0.6664], ["O", 0.5297, 0.0479, 0.8483], ["O", 0.9984, 0.9923, 0.6315], ["O", 0.0005, 0.7071, 0.6825], ["O", 0.3559, 0.2831, 0.6994], ["Nd", 0.1626, 0.0793, 0.9275], ["Ga", 0.0004, 0.6714, 0.9419], ["O", 0.1762, 0.8991, 0.8373], ["O", 0.6509, 0.3308, 0.6313], ["O", 0.6812, 0.8281, 0.6307]]}, "definitions": "The barrier for holes is the channel's valence edge less the insulator's, and that for electrons is the insulator's conduction edge less the channel's. By our own rule, the glass's valence edge passes over one filled level for every 20 anions, which in oxides usually puts it 0.2 to 0.7 eV under the highest, and with nitrogen can put it further. Its conduction edge passes over up to as many empty levels that are spread over fewer than ten atoms.", "run_times": ["r²SCAN and HSE06 on the channel's crystal in our DFT code (8 atoms): 8 s on 16 vCPUs (Intel Xeon).", "melt, quench and vibrations of the glass with PET-MAD, 6 runs (105 atoms): 993 to 2,172 s each on 4 vCPUs (AMD EPYC, Intel Xeon).", "r²SCAN relaxation of the glass in our DFT code, 6 runs (105 atoms): 308 to 794 s each on 16 vCPUs (AMD EPYC, Intel Xeon).", "levels of the glass in our DFT code, once with HSE06 and twice with dielectric-dependent PBE0, 6 runs (105 atoms): 303 to 572 s each on 16 vCPUs (AMD EPYC, Intel Xeon).", "melt and quench of the insulator on the channel with PET-MAD, 10 runs (280 atoms): 1,232 to 1,582 s each on 16 vCPUs (AMD EPYC).", "r²SCAN relaxation of the stack in our DFT code, 10 runs (376 atoms): 237 to 1,007 s each on 16 vCPUs (Intel Xeon)."]}